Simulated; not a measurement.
{"formula": "Ba2Mg2As2O", "space_group": "C2/m", "property": "infrared spectrum", "method": {"name": "r²SCAN, from the harmonic vibrations at Γ and the Born charges", "program": "dft", "known_error": "In our tests of r²SCAN on 200 measured infrared and Raman lines of 41 crystals, half of the frequencies were within 1.6% and nine in ten within 7%, soft ones worst, but no intensity was compared with a measurement."}, "notes": ["By symmetry, the optical modes are 6Ag + 3Bg, seen in Raman spectra alone; and 3Au + 6Bu, seen in infrared spectra alone.", "Only a few kinds of bond are examined in naming a mode's motion, so it may also stretch others.", "The lines are at their harmonic, transverse frequencies. Stability away from Γ wasn't calculated. Intensities are areas, averaged over directions and for a mole of the formula as it's written. A relative one has the largest as 100, and is null where symmetry forbids the line. Brackets give the direction of the field that is absorbed. Only the main shares of the kinetic energy are given.", "The remaining notes are on the crystal's structure and ground state.", "The gap in r²SCAN is typically 20 to 30% too narrow, by our tests."], "caution": "Some of these results are doubtful; see the notes after them.", "structure": {"cell": {"a": 12.26, "b": 4.296, "c": 7.592, "beta": 122.08}, "sites": [["Ba", "4i", 0.4502, 0, 0.698], ["Mg", "4i", 0.181, 0, 0.0736], ["As", "4i", 0.189, 0, 0.723], ["O", "2a", 0, 0, 0]], "relaxed_in": "r²SCAN", "starting_structure": "a calculated one from the Open Quantum Materials Database"}, "values": {"infrared_active_lines": 9, "strongest_line_cm-1": 569, "its_intensity_km_per_mol": 877, "total_intensity_km_per_mol": 3400, "highest_polar_longitudinal_frequency_cm-1": 603, "lines": [{"frequency_cm-1": 55, "symmetry": "Bg", "relative_intensity": null, "raman_active": true, "kinetic_energy": "Ba 100%"}, {"frequency_cm-1": 83, "symmetry": "Au (∥ b)", "relative_intensity": 40, "raman_active": false, "kinetic_energy": "Ba 42%, As 34%, O 16%"}, {"frequency_cm-1": 83, "symmetry": "Ag", "relative_intensity": null, "raman_active": true, "kinetic_energy": "Ba 97%"}, {"frequency_cm-1": 84, "symmetry": "Bu (⊥ b)", "relative_intensity": 43, "raman_active": false, "kinetic_energy": "Ba 43%, As 43%"}, {"frequency_cm-1": 99, "symmetry": "Ag", "relative_intensity": null, "raman_active": true, "kinetic_energy": "Ba 89%"}, {"frequency_cm-1": 118, "symmetry": "Bu (⊥ b)", "relative_intensity": 34, "raman_active": false, "kinetic_energy": "As 53%, Ba 42%"}, {"frequency_cm-1": 128, "symmetry": "Bg", "relative_intensity": null, "raman_active": true, "kinetic_energy": "As 90%"}, {"frequency_cm-1": 133, "symmetry": "Ag", "relative_intensity": null, "raman_active": true, "kinetic_energy": "As 87%"}, {"frequency_cm-1": 162, "symmetry": "Ag", "relative_intensity": null, "raman_active": true, "kinetic_energy": "As 99%"}, {"frequency_cm-1": 189, "symmetry": "Au (∥ b)", "relative_intensity": 6, "raman_active": false, "kinetic_energy": "O 73%, As 25%"}, {"frequency_cm-1": 197, "symmetry": "Bu (⊥ b)", "relative_intensity": 0, "raman_active": false, "kinetic_energy": "O 53%, As 26%, Mg 21%", "motion": "shifts Mg₂O groups"}, {"frequency_cm-1": 232, "symmetry": "Bu (⊥ b)", "relative_intensity": 9, "raman_active": false, "kinetic_energy": "Mg 60%, O 24%", "motion": "shifts Mg₂O groups"}, {"frequency_cm-1": 246, "symmetry": "Ag", "relative_intensity": null, "raman_active": true, "kinetic_energy": "Mg 96%", "motion": "turns Mg₂O groups"}, {"frequency_cm-1": 288, "symmetry": "Au (∥ b)", "relative_intensity": 85, "raman_active": false, "kinetic_energy": "Mg 81%", "motion": "stretches Mg–As"}, {"frequency_cm-1": 292, "symmetry": "Bg", "relative_intensity": null, "raman_active": true, "kinetic_energy": "Mg 90%", "motion": "turns Mg₂O groups"}, {"frequency_cm-1": 305, "symmetry": "Bu (⊥ b)", "relative_intensity": 70, "raman_active": false, "kinetic_energy": "Mg 69%, O 27%", "motion": "bends Mg₂O groups"}, {"frequency_cm-1": 360, "symmetry": "Ag", "relative_intensity": null, "raman_active": true, "kinetic_energy": "Mg 98%", "motion": "stretches Mg–O symmetrically"}, {"frequency_cm-1": 569, "symmetry": "Bu (⊥ b)", "relative_intensity": 100, "raman_active": false, "kinetic_energy": "O 80%, Mg 20%", "motion": "stretches Mg–O antisymmetrically"}]}, "ground_state": {"method": "r²SCAN", "program": "dft", "energy_above_hull_meV_per_atom": 56, "magnetic_order": "none"}, "notes_on_the_results": {"notes": ["The second strongest line, at 288 cm⁻¹, is 85% as strong as the strongest, so a small error could make them change places.", "The Born charges, as means over directions and each element's atoms, are 2.70 for Ba, 1.74 for Mg, −2.94 for As and −2.99 for O. A line's dipole needn't follow from the mean Born charges, since their principal values run from 1.37 to 2.05 for Mg."]}, "run_times": {"this_property": ["r²SCAN DFPT Γ-point phonons, permittivity and Born charges with their ground state (7 atoms, 108 k-points, further k-points of its own for the field's response): 47 s on 16 vCPUs (Intel Xeon)."]}}